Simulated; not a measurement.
{"formula": "CdVO3", "space_group": "Pnma", "property": "dielectric response", "method": {"name": "r²SCAN+U (U = 1 eV on V) finite displacements for the vibrations and the Born charges, by forces and Berry phases, and HSE06 perturbation theory for the electronic permittivity, at 0 K, in its magnetic order", "program": "dft", "known_error": "In our tests of this method on magnetic insulators in which HSE06 gave a value, most of them with a U, the electronic permittivity was typically 5% from the measured one (12 crystals, whose mean errors reached 10%), and the static one typically 7% (15, many measured at room temperature, whose mean errors reached 21%)."}, "notes": ["Perturbation theory here doesn't take r²SCAN with spin, so the electronic permittivity is HSE06's, on the same structure.", "The indices and the reflectance, at normal incidence, hold well below the gap and above the vibrations, and the polarisability is by Clausius and Mossotti's relation. A single permittivity is a mean over directions, and the single index and the reflectance follow from the mean electronic permittivity. The principal indices are listed lowest first, and the birefringence is their spread.", "Tensors have x along a and y in the plane of a and b, and a Born tensor is that of the atom at its site's listed position, with a row for each direction of the field. An element's sites are numbered in the structure's order.", "The listed frequencies are harmonic, at Γ and transverse, with each degenerate set given once. Stability away from Γ wasn't calculated.", "The remaining notes are on the crystal's structure and ground state.", "r²SCAN+U can choose the wrong magnetic order, or give one to a crystal that really has none.", "A U can give moments to a compound with one d electron that really has none, as it does the metal SrVO₃, and VO₂, whose ions really pair."], "caution": "Some of these results are doubtful; see the notes after them.", "values": {"static_permittivity": 9.51, "electronic_permittivity": 4.03, "ionic_permittivity": 5.48, "refractive_index": 2.01, "principal_refractive_indices": [1.989, 2.008, 2.022], "birefringence": 0.032, "reflectance_below_the_gap": 0.112, "electronic_polarisability_Å3_per_formula_unit": 8.05, "static_permittivity_tensor": [[10.1, 0, 0], [0, 8.64, 0], [0, 0, 9.76]], "electronic_permittivity_tensor": [[4.03, 0, 0], [0, 3.96, 0], [0, 0, 4.09]], "born_charges_e": [{"site": "Cd", "mean": 2.53, "tensor": [[2.41, 0, -0.47], [0, 2.46, 0], [-0.06, 0, 2.73]]}, {"site": "V", "mean": 3.55, "tensor": [[3.61, 0, -0.3], [0, 3.56, 0], [0.33, 0, 3.47]]}, {"site": "O1", "mean": -2.06, "tensor": [[-2.08, 0, -0.05], [0, -3.22, 0], [0.08, 0, -0.88]]}, {"site": "O2", "mean": -2.16, "tensor": [[-2.76, 0, -0.47], [0, -1.7, 0], [-0.64, 0, -2.03]]}, {"site": "O3", "mean": -1.86, "tensor": [[-1.18, 0, 1.01], [0, -1.11, 0], [0.73, 0, -3.29]]}], "infrared_active_frequencies_cm-1": [73, 109, 138, 139, 144, 155, 190, 213, 225, 237, 359, 364, 377, 450, 480, 545, 570, 593, 608, 645, 868, 880], "permittivity_that_each_adds": [0.2, 0.27, 0.14, 0.53, 0.39, 0.71, 0.37, 0.06, 0.0, 0.0, 0.14, 0.48, 0.05, 0.11, 0.19, 0.64, 0.69, 0.15, 0.0, 0.1, 0.04, 0.22], "other_optical_frequencies_cm-1": [49, 51, 75, 86, 90, 104, 105, 146, 169, 193, 196, 197, 219, 237, 249, 285, 290, 315, 321, 343, 358, 376, 385, 392, 432, 475, 550, 550, 570, 601, 639, 654, 654, 890, 896], "highest_polar_longitudinal_frequency_cm-1": 964}, "structure": {"cell": {"a": 14.31, "b": 3.574, "c": 5.254}, "sites": [["Cd", "4c", 0.1802, 0.25, 0.127], ["V", "4c", 0.4186, 0.25, 0.0807], ["O", "4c", 0.056, 0.25, 0.4556], ["O", "4c", 0.3071, 0.25, 0.8874], ["O", "4c", 0.3889, 0.25, 0.3878]], "relaxed_in": "r²SCAN+U (U = 1 eV on V)", "starting_structure": "a measured one from the Crystallography Open Database"}, "ground_state": {"method": "r²SCAN+U", "program": "dft", "energy_above_hull_meV_per_atom": 0, "magnetic_order": "ferromagnetic"}, "notes_on_the_results": {"notes": ["Of the 5.48 that the ions add to the mean permittivity, 0.71 comes from the vibration at 155 cm⁻¹ (kinetic energy 35% O, 35% Cd and 30% V), 0.69 from that at 570 cm⁻¹ (74% O and 26% V) and 0.64 from that at 545 cm⁻¹ (62% O and 38% V). The lowest vibration that adds 0.1 or more is at 73 cm⁻¹ (41% Cd, 32% V and 27% O), and adds 0.20. The polar vibrations' mean frequency, weighted by what each adds and taken over inverse squares, is 182 cm⁻¹.", "The lowest optical vibration's kinetic energy is 56% Cd, 24% V and 20% O, and the highest one's 75% O and 25% V.", "Where the gap without exact exchange is narrow or closed, as it is here, HSE06's electronic permittivity can be far off.", "The structure's symmetry forbids piezoelectricity.", "For comparison, the crystal was relaxed again and calculated wholly in PBEsol, with a U of 2.4 eV on V. Its volume there is 0.4% smaller. Its gap on the k-mesh is then 1.23 eV. That gives a mean electronic permittivity of 4.99 and a static one of 10.7, with the lowest vibration at 48 cm⁻¹. That relaxation, and any run in PBEsol with phonons or Berry phases, count in this record's times, but not in its values."]}, "run_times": {"this_property": ["r²SCAN+U finite-difference Γ-point phonons with their ground state (20 atoms, 72 k-points, spin-polarised): 4.7 min on 16 vCPUs (AMD EPYC).", "r²SCAN+U single point with Berry-phase polarisation, 21 runs (20 atoms, 96 k-points, spin-polarised): 17 to 47 s each on 16 vCPUs, summing to 11 min.", "HSE06 single point (20 atoms, 16 k-points, spin-polarised): 2.0 min on 16 vCPUs (AMD EPYC).", "HSE06 DFPT permittivity and Born charges with their ground state (20 atoms, 16 k-points, further k-points of its own for the field's response, spin-polarised): 5.5 min on 32 vCPUs (AMD EPYC).", "PBEsol+U single point, 5 runs (20 atoms, spin-polarised): from 8 s (24 k-points, light settings) to 27 s (140 k-points) on 4 vCPUs (AMD EPYC), summing to 65 s.", "PBEsol+U search for the lowest filling of the orbitals, 2 runs (20 atoms, 12 k-points, spin-polarised, light settings): 7 to 9 s each on 4 vCPUs (AMD EPYC).", "PBEsol+U relaxation (20 atoms, 40 k-points, spin-polarised, 7 steps): 17 s on 16 vCPUs (AMD EPYC).", "PBEsol+U single point with band energies, 2 runs (20 atoms, 140 k-points, spin-polarised): 11 s (bands at 9 k-points) and 21 s (bands at 53 k-points) on 16 vCPUs (AMD EPYC).", "PBEsol+U DFPT Γ-point phonons, permittivity and Born charges with their ground state (20 atoms, 100 k-points, further k-points of its own for the field's response, spin-polarised): 3.0 min on 16 vCPUs (AMD EPYC).", "Together these used 8.7 vCPU-hours."]}}